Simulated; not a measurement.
{"formula": "CsRb2TlBi2", "space_group": "Ibam", "property": "orbital make-up of the electronic states", "method": {"name": "r²SCAN+rVV10, with Löwdin's projections of the states", "program": "our DFT code", "known_error": "In our tests on 61 crystals, our DFT code and VASP agreed within 0.05 eV on a centre and 1 point on a share nine times in ten, but another choice of orbitals often changes a share by 10 to 60% of itself, and typically moves a centre by 0.1 eV, or by 0.3 for an early metal's d and 0.7 for a metal's p."}, "notes": ["Our DFT code projects the states on free atoms' orbitals, made orthogonal by Löwdin's method, and our own script averages over energy, so counts and shares are approximate.", "A shell's centre is the mean energy of the middle 80% of its filled states, over all its element's atoms, and its marks are the means around their 10% and 90% points. Its count includes its share of the bonds, so a formally empty shell has one too.", "Energies are from the valence-band top, and states are counted down to −17 eV. A shell may have gaps between its marks, so its centre is a mean and needn't be a level. Weight in a distant band can pull a mark far out, and the centre too.", "The shares of the highest filled and the lowest empty state are means over any states that are degenerate with them. Those within 0.3 eV can differ, since a flatter band nearby can outweigh that state.", "The empty d shell of Cs isn't projected on, so the other atoms' shares take in part of that weight.", "These states are calculated without spin–orbit coupling, which would split Bi 6p, Cs 5p, Rb 4p and Tl 6p, and could mix or swap the make-up of the band edges.", "The remaining notes are on the crystal's structure and ground state.", "Without spin–orbit coupling, the gap in r²SCAN+rVV10 of a compound of Pb, Bi or Po can be far wider than the real one, as it is in PbTe and Bi₂Te₃.", "With spin–orbit coupling a gap in r²SCAN+rVV10 is usually too narrow, so it needn't be nearer the real one than the gap without."], "caution": "Some of these results are doubtful; see the notes after them.", "values": {"filled_shells": {"Cs 5p": {"electrons_per_atom": 6.0, "centre_eV": -9.9, "lower_mark_eV": -10.5, "upper_mark_eV": -9.4}, "Rb 4p": {"electrons_per_atom": 6.0, "centre_eV": -12.22, "lower_mark_eV": -12.3, "upper_mark_eV": -12.1}, "Tl 6s": {"electrons_per_atom": 1.4, "centre_eV": -5.92, "lower_mark_eV": -9.0, "upper_mark_eV": -5.5}, "Tl 6p": {"electrons_per_atom": 1.8, "centre_eV": null, "lower_mark_eV": null, "upper_mark_eV": -0.8}, "Bi 6s": {"electrons_per_atom": 1.8, "centre_eV": -9.82, "lower_mark_eV": -11.2, "upper_mark_eV": -7.7}, "Bi 6p": {"electrons_per_atom": 4.1, "centre_eV": -0.91, "lower_mark_eV": -3.4, "upper_mark_eV": -0.2}}, "shares_within_0.3_eV_of_the_valence_band_top_percent": {"Bi 6p": 89, "Tl 6p": 1, "the rest": 9}, "shares_within_0.3_eV_of_the_conduction_band_bottom_percent": {"Bi 6p": 38, "Tl 6s": 9, "Bi 6s": 8, "Tl 6p": 1, "the rest": 44}, "shares_of_the_highest_filled_state_percent": {"Bi 6p": 91, "Tl 6p": 1, "the rest": 8}, "shares_of_the_lowest_empty_state_percent": {"Bi 6p": 18, "Bi 6s": 15, "Tl 6s": 3, "the rest": 64}}, "structure": {"cell": {"a": 9.433, "b": 15.381, "c": 7.889}, "sites": [["Cs", "4a", 0, 0, 0.25], ["Rb", "8j", 0.1849, 0.3296, 0], ["Tl", "4b", 0.5, 0, 0.25], ["Bi", "8j", 0.1864, 0.6009, 0]], "relaxed_in": "r²SCAN+rVV10", "starting_structure": "a calculated one from the Alexandria database"}, "ground_state": {"method": "r²SCAN+rVV10", "program": "our DFT code", "energy_above_hull_meV_per_atom": 47, "magnetic_order": "none"}, "notes_on_the_results": {"notes": ["Part of Tl 6p lies far down, among the s bands, which pull its lower mark down to −10.4 eV, and can pull its centre too, which comes out at −2.93 eV, so neither is given as a value.", "The highest energy at which Cs 5p holds most of the states is −9.51 eV, with no empty range between that and the next filled states. The highest energy at which Rb 4p holds most of the states is −12.11 eV, and the next band begins 0.20 eV above that.", "The rest of the states lies in shells that aren't named, such as most elements' outer s, or in no orbital, as between the atoms. At the conduction-band bottom it is so large that the named shells are a poor description. Most metals' empty p shells aren't projected on, so their neighbours' counts and shares take in part of that weight.", "The remaining notes are on the crystal's structure and ground state.", "Spin–orbit coupling takes the ground state's density of states at the Fermi level from 0.00 to 0.06 per eV per atom."]}, "run_times": {"this_property": ["Our DFT code, r²SCAN+rVV10 single point with density of states (12 atoms, 4×4×4 k-mesh, 8×8×8 k-mesh for the density of states): 85 s on 16 vCPUs (Intel Xeon)."]}}